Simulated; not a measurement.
{"formula": "Li3Y2AcS6", "space_group": "C2/m", "property": "relaxed structure and formation energy", "method": {"name": "r²SCAN", "program": "dft", "known_error": "On compounds other than oxides and halides in our tests, it missed measured formation enthalpies by 0.06 eV per atom and volumes by 1.6% on average."}, "notes": ["A learned potential took the relaxation's first steps, and DFT finished it. No distortion of lower symmetry was looked for, except any that an order of spins or orbitals brings, so the crystal may be unstable against one.", "The values with spin–orbit coupling rest on a further run, with no atom moved. All the others leave it out.", "The hull is built from a list of measured and predicted phases of these elements, in the same method. Most of those were relaxed by a learned potential and then loosely by DFT, which in a few left the potential's cell as it was.", "In our tests the cohesive energies of 22 transition metals missed by 0.4 eV per atom on average, and a compound carries its elements' errors in proportion.", "A label such as Li1 counts that element's sites, in the structure's order.", "The formation energy is relative to bcc Li, hcp Y (ferromagnetic in r²SCAN, unlike the real metal; the moments lower that metal by about 40 meV per Y atom), fcc Ac and orthorhombic S₈.", "Our list of phases has no other structure of this formula, so none was compared.", "Actinium has no stable isotope, so this crystal is radioactive.", "The gap in r²SCAN is typically 20 to 30% too narrow, by our tests."], "values": {"formation_energy_eV_per_atom": -2.083, "energy_above_hull_meV_per_atom": 53, "cohesive_energy_eV_per_atom": 4.94, "band_gap_eV": 2.54, "gap_is_direct": false, "least_direct_gap_eV": 3.0, "density_g_per_cm3": 3.85, "volume_Å3_per_atom": 22.19, "magnetic_order": "none", "formation_energy_with_spin_orbit_eV_per_atom": -2.083, "band_gap_with_spin_orbit_eV": 2.54, "least_direct_gap_with_spin_orbit_eV": 3.0, "dimensions_of_bonding": 3, "is_polar": false, "nearest_neighbours_Å": {"Li–S": 2.56, "Y–S": 2.75, "Ac–S": 2.95}, "neighbours": {"Li1": "6 S (2 at 2.60 and 4 at 2.92 Å, the nearest two 180° apart) [LiS₆ octahedron, uneven bonds, angles 84 to 96°]", "Li2": "6 S (2 at 2.56, 2 at 2.80 and 2 at 3.09 Å) [LiS₆ octahedron, uneven bonds, angles 82 to 99°]", "Y": "6 S (2 at 2.75, 2 at 2.76 and 2 at 2.77 Å) [YS₆ octahedron, angles 85 to 94°]", "Ac": "6 S at 2.95 Å [AcS₆ octahedron, angles 85 to 95°]", "S1": "3 Li (1 at 2.60 and 2 at 3.09 Å), 2 Y at 2.76 Å and 1 Ac at 2.95 Å", "S2": "3 Li (1 at 2.56, 1 at 2.80 and 1 at 2.92 Å), 2 Y at 2.75 and 2.77 Å and 1 Ac at 2.95 Å"}, "shortest_distances_of_other_pairs_Å": {"Li–Y": 3.76, "Li–Li": 3.82, "Li–Ac": 3.93}, "lowest_mixture_of_other_formulas": [{"formula": "LiYS2", "space_group": "R-3m", "share_of_atoms": 0.667, "formation_energy_eV_per_atom": -2.123, "structure_is_from": "the Materials Project"}, {"formula": "LiAcS2", "space_group": "P2_1/c", "share_of_atoms": 0.333, "formation_energy_eV_per_atom": -2.164, "structure_is_from": "Alexandria"}], "energy_above_that_mixture_meV_per_atom": 53}, "structure": {"cell": {"a": 6.991, "b": 12.24, "c": 6.593, "beta": 109.28}, "sites": [["Li", "2a", 0, 0, 0], ["Li", "4g", 0, 0.3132, 0], ["Y", "4h", 0, 0.1655, 0.5], ["Ac", "2d", 0, 0.5, 0.5], ["S", "4i", 0.2226, 0, 0.7529], ["S", "8j", 0.2452, 0.1775, 0.2496]], "relaxed_in": "r²SCAN", "before_relaxation": {"source": "a calculated one from the Alexandria database", "space_group": "C2/m", "cell": {"a": 6.998, "b": 12.245, "c": 6.6, "beta": 109.29}, "sites": [["Li", "2a", 0, 0, 0], ["Li", "4g", 0, 0.3139, 0], ["Y", "4h", 0, 0.1655, 0.5], ["Ac", "2d", 0, 0.5, 0.5], ["S", "4i", 0.2243, 0, 0.754], ["S", "8j", 0.2455, 0.1769, 0.2488]]}}, "notes_on_the_results": {"notes": ["Through its 6 S, each Li shares edges with 6 Li, 4 Y and 2 Ac, and corners with 4 Y and 2 Ac. Through its 6 S, Y shares edges with 6 Li, 3 Y and 3 Ac, and corners with 6 Li. Through its 6 S, Ac shares edges with 6 Li and 6 Y, and corners with 6 Li.", "No moments survive from a start with parallel spins.", "The band gap is indirect, from Γ to the zone-boundary point k = (0, 1, 0). The least direct gap lies at a point near k = (0.02, 0.78, −0.04). Here k is in the reciprocal axes of the conventional cell."]}, "run_times": {"relaxation_and_ground_state": ["The learned potential PET-MAD, first guess at the structure, which DFT may not use (12 atoms): 15 s on 4 vCPUs (AMD EPYC).", "r²SCAN single point, 3 runs (12 atoms): from 10 s (3×3×3 k-mesh) to 54 s (36 k-points, spin-polarised) on 4 vCPUs (Intel Xeon), summing to 92 s.", "r²SCAN relaxation (12 atoms, 36 k-points, 7 steps): 96 s on 4 vCPUs (Intel Xeon).", "r²SCAN single point with band energies (12 atoms, 36 k-points, bands at 98 k-points): 12 s on 16 vCPUs (Intel Xeon).", "r²SCAN single point with band energies, 2 runs (12 atoms, 36 k-points): 15 s (bands at 15 k-points) and 23 s (bands at 47 k-points) on 4 vCPUs (Intel Xeon).", "r²SCAN+SOC single point with band energies (12 atoms, 3×3×3 k-mesh, bands at 12 k-points): 31 s on 16 vCPUs (Intel Xeon).", "Together these used 28 vCPU-minutes."]}}